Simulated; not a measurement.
{"formula": "K3Ta2AsS11", "space_group": "Cc", "property": "Bader charges", "method": {"name": "r²SCAN, with Bader's analysis of the density", "program": "our DFT code", "known_error": "In our tests on over 100 crystals, our DFT code's and VASP's mean charges of an element differed by 0.01 e in the median, and by about 0.3 e at most, in perchlorates, where our DFT code's match a calculation with all the electrons."}, "notes": ["Sites are numbered by element in the order of the structure's list, and are given only where an element's atoms differ by 0.05 e or more.", "A Bader charge is not an oxidation state: in a salt it's usually smaller, and in an alloy it also counts how the atoms share the space.", "Our own script averages the atoms' charges, and gives any maximum of the density on a bond between two like atoms of a non-metal or metalloid to those atoms.", "The values leave out spin–orbit coupling.", "The remaining notes are on the crystal's structure and ground state.", "The gap in r²SCAN is typically 20 to 30% too narrow, by our tests."], "caution": "The crystal's structure or ground state is in some doubt; see the notes after the results.", "structure": {"cell": {"a": 14.444, "b": 12.679, "c": 9.607, "beta": 99.81}, "sites": [["K", "4a", 0, 0.0661, 0], ["K", "4a", 0.1236, 0.413, 0.7592], ["K", "4a", 0.2455, 0.0709, 0.6598], ["Ta", "4a", 0.1998, 0.23, 0.2801], ["Ta", "4a", 0.3892, 0.2914, 0.098], ["As", "4a", 0.4626, 0.1496, 0.8344], ["S", "4a", 0.0368, 0.1667, 0.6865], ["S", "4a", 0.0974, 0.3024, 0.0721], ["S", "4a", 0.1176, 0.3488, 0.4263], ["S", "4a", 0.1327, 0.0803, 0.3324], ["S", "4a", 0.2048, 0.2047, 0.0263], ["S", "4a", 0.3028, 0.4562, 0.0386], ["S", "4a", 0.3077, 0.4066, 0.2444], ["S", "4a", 0.3315, 0.2506, 0.4795], ["S", "4a", 0.3668, 0.1666, 0.3103], ["S", "4a", 0.4001, 0.3104, 0.844], ["S", "4a", 0.4066, 0.0993, 0.0324]], "relaxed_in": "r²SCAN", "starting_structure": "a measured one from the Crystallography Open Database"}, "values": {"mean_charges_e": {"K": 0.86, "Ta": 2.11, "As": 0.78, "S": -0.69}, "charges_of_unlike_sites_e": {"S1": -0.95, "S2": -0.54, "S3": -0.84, "S4": -0.98, "S5": -0.56, "S6": -0.51, "S7": -0.53, "S8": -0.49, "S9": -0.53, "S10": -0.79, "S11": -0.85}, "mean_basin_volumes_Å3": {"K": 22.2, "Ta": 12.0, "As": 23.1, "S": 29.0}}, "ground_state": {"method": "r²SCAN", "program": "our DFT code", "energy_above_hull_meV_per_atom": 0, "magnetic_order": "none"}, "notes_on_the_results": {"notes": ["The remaining notes are on the crystal's structure and ground state.", "Its volume ends 5% larger than in the measured structure from which it began, which is beyond the usual error."]}, "run_times": {"this_property": ["Our DFT code, r²SCAN single point with Bader charges (34 atoms, 48 k-points): 38 s on 16 vCPUs (AMD EPYC)."]}}